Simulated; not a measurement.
{"property": "binding energies and charge levels of a defect pair", "host": "zinc-blende GaAs", "formula": "GaAs", "space_group": "F-43m", "defect": "Ga on a site of As next to Ga on a site of As", "symbol": "Ga_As–Ga_As", "method": "The defects' values and the gaps are calculated by DFT, and not measured. The main ones are the hybrid HSE06's, with r²SCAN's beside them where those were obtained. The program is the DFT code, a plane-wave PAW code, at 420 eV, with one mean-value k-point in each supercell. In every functional the cell is held at r²SCAN's lattice, and the host's sites and the distances between them are r²SCAN's. At each charge r²SCAN relaxed many starts in the small cell (sites, bonds made or broken, spins and random moves), and the best of those in the main cell. HSE06 then relaxed the best few at the charges that might be stable, with further starts where a carrier might settle on one atom. In the main cell the lowest states' energies add r²SCAN's change from that k-point to a 2×2×2 mesh. Charged cells have Kumagai and Oba's correction (Phys. Rev. B 89, 195205), by our own code, with the static permittivity. Band edges are the perfect crystal's in the same functional, a hybrid's from a coarse mesh plus r²SCAN's change to a fine one, and they aren't shifted to the measured gap. As a check of the size, r²SCAN's lowest structures were relaxed again in the large cell. There is no spin–orbit coupling, dispersion term or vibrational energy. Each run's spin is collinear and fixed. Open shells with no net spin were tried only on dangling bonds in a covalent crystal, or where some moments had turned over by themselves. Holes on separate anions were mostly tried only with parallel spins, so their net spin is undecided.", "known_error": "Against 60 measured levels of pairs, most of them in Si and none a deep one in an oxide, this method's HSE06 missed by 0.09 eV on average and by at most 0.42, so close levels or spins may be in the wrong order, and 14 of the 60 came out metastable or at or beyond a band's edge. Against 18 measured binding energies HSE06 missed by 0.21 eV on average and by at most 0.74, nearly always binding too strongly. Other functionals' values weren't checked against measurements. Levels in wide-gap oxides and nitrides are probably less sure, since they move with the share of exact exchange. The large cell moved about 95% of r²SCAN's levels and bindings by 0.09 eV or less, though it tends to move a layered host's further. Searching 61 defects again, with three times the random moves, found a lower state in HSE06 for 5 of them, by 0.2 to 0.5 eV, and at 7 of 183 stable charges.", "definitions": "The two parts are nearest neighbours of their kinds of site, and an interstitial lies beside its partner or on an atom beside it. A binding energy is the separate parts' energy less the pair's, so it's positive where they attract. At a fixed charge the parts share it in the cheapest way that their counted states allow, which may leave a hole (h⁺) or an electron (e⁻) to the crystal. At a given Fermi level each has its own stable charge, and electrons come and go at that level. A neutral defect is the lowest of its neutral state and its charged ones with their carriers given to the crystal, at the band's edge or self-trapped. Each charge has the lowest sites, shape and spin that were found for it, so a level may join states on unlike sites. Levels are thermodynamic. Stable charges, structures and unlabelled values are HSE06's. A level at or just beyond an edge is of a localised state, and may lie inside the real gap, above all where HSE06's is too narrow. Another functional's values are for the same charges, from its own valence band, and may lie outside its own gap. They're left out where no such state was obtained in it, or its lowest isn't counted. A state isn't counted if a carrier has over 30% of its weight spread on the far half of the atoms, so shallow, hydrogen-like levels are missing, and such a donor or acceptor shows as charged across the gap. Nor is one in which the host breaks down at an extreme charge, by joining its anions with more holes than the parts bring or by further atoms leaving their sites, though most that have a milder charge's shape do count, as do most pairs with v_O at +2. Such states weren't searched in full. A state's energy is its cell's less the perfect cell's, with its electrons exchanged at the valence band's top and no reservoir for its atoms. Its nearest atoms are in Å from its middle. An atom's moment is the spin in its share of the cell, which can be a neighbour's dangling bond's. A small v is a vacancy.", "notes_with_values_in_HSE06_unless_they_name_another_method": ["Some of these results are doubtful; see the notes after them."], "band_gap_eV": {"HSE06": 1.35, "r2SCAN": 0.96}, "binding_energies": {"at_fixed_charge": [{"reaction": "Ga_As(+1) + Ga_As(+1) → Ga_As–Ga_As(+2)", "binding_eV": {"HSE06": 0.61}}, {"reaction": "Ga_As(0) + Ga_As(+1) → Ga_As–Ga_As(+1)", "binding_eV": {"HSE06": 0.74, "r2SCAN": 0.63, "r2SCAN_in_the_large_cell": 0.71}}, {"reaction": "Ga_As(0) + Ga_As(0) → Ga_As–Ga_As(0)", "binding_eV": {"HSE06": 0.73, "r2SCAN": 0.69, "r2SCAN_in_the_large_cell": 0.63}}, {"reaction": "Ga_As(-1) + Ga_As(0) → Ga_As–Ga_As(-1)", "binding_eV": {"HSE06": 0.82, "r2SCAN": 0.73, "r2SCAN_in_the_large_cell": 0.72}}, {"reaction": "Ga_As(-1) + Ga_As(-1) → Ga_As–Ga_As(-2)", "binding_eV": {"HSE06": 0.7, "r2SCAN": 0.57, "r2SCAN_in_the_large_cell": 0.54}}], "by_fermi_level_in_HSE06": [{"fermi_level": "the valence band's top", "reaction": "Ga_As(+1) + Ga_As(+1) → Ga_As–Ga_As(+2)", "binding_eV": {"HSE06": 0.61}}, {"fermi_level": "mid-gap", "reaction": "Ga_As(-1) + Ga_As(-1) → Ga_As–Ga_As(-2)", "binding_eV": {"HSE06": 0.7}}, {"fermi_level": "the conduction band's bottom", "reaction": "Ga_As(-2) + Ga_As(-2) → Ga_As–Ga_As(-2) + 2 e⁻", "binding_eV": {"HSE06": -0.56}}], "between_neutral_defects_in_HSE06": {"binding_eV": {"HSE06": 0.73}, "with_their_carriers_in_the_crystal": []}}, "stable_charges_in_HSE06": [2, 1, 0, -1, -2], "charge_transition_levels": [{"transition": "(+2/+1)", "above_valence_band_eV": {"HSE06": 0.06}, "below_conduction_band_in_HSE06_eV": 1.29}, {"transition": "(+1/0)", "above_valence_band_eV": {"HSE06": 0.21, "r2SCAN": -0.06, "r2SCAN_in_the_large_cell": 0.12}, "below_conduction_band_in_HSE06_eV": 1.14}, {"transition": "(0/-1)", "above_valence_band_eV": {"HSE06": 0.35, "r2SCAN": 0.22, "r2SCAN_in_the_large_cell": 0.14}, "below_conduction_band_in_HSE06_eV": 1.0}, {"transition": "(-1/-2)", "above_valence_band_eV": {"HSE06": 0.55, "r2SCAN": 0.42, "r2SCAN_in_the_large_cell": 0.41}, "below_conduction_band_in_HSE06_eV": 0.8}], "parts_alone": {"Ga_As": {"stable_charges_in_HSE06": [1, 0, -1, -2], "charge_transition_levels": [{"transition": "(+1/0)", "above_valence_band_eV": {"HSE06": 0.2, "r2SCAN": 0.0, "r2SCAN_in_the_large_cell": 0.04}, "below_conduction_band_in_HSE06_eV": 1.15}, {"transition": "(0/-1)", "above_valence_band_eV": {"HSE06": 0.44, "r2SCAN": 0.26, "r2SCAN_in_the_large_cell": 0.23}, "below_conduction_band_in_HSE06_eV": 0.91}, {"transition": "(-1/-2)", "above_valence_band_eV": {"HSE06": 0.71, "r2SCAN": 0.53, "r2SCAN_in_the_large_cell": 0.54}, "below_conduction_band_in_HSE06_eV": 0.63}]}}, "states": [{"method": "HSE06, with r²SCAN's change to the finer mesh in its energy", "charge": 4, "stable_for_fermi_levels_eV": null, "net_spin_μB": 0, "structure": "One Ga lies between the sites, with 6 Ga at 2.67 to 3.42 Å and 2 As at 3.07 Å. One Ga lies on a 4-fold site of As, with 5 Ga at 2.43 to 2.67 Å. A 4-fold site of As is empty, 1.63 Å from the Ga and 4.04 Å from the Ga. Those two atoms are 2.67 Å apart.", "energy_eV": {"HSE06": 2153.054}, "of_which_Kumagai_Oba_correction_eV": 1.108}, {"method": "HSE06, with r²SCAN's change to the finer mesh in its energy", "charge": 3, "stable_for_fermi_levels_eV": null, "net_spin_μB": 1, "structure": "One Ga lies between the sites, with 4 Ga at 2.55 to 3.04 Å. One Ga lies on a 4-fold site of As, with 5 Ga at 2.44 to 3.04 Å. A 4-fold site of As is empty, 1.00 Å from the Ga and 3.95 Å from the Ga. Those two atoms are 3.04 Å apart. Its largest moments, in μB, are 0.23 on Ga, 0.13 on Ga and 0.13 on Ga.", "energy_eV": {"HSE06": 2152.682}, "of_which_Kumagai_Oba_correction_eV": 0.591}, {"method": "HSE06, with r²SCAN's change to the finer mesh in its energy", "charge": 2, "stable_for_fermi_levels_eV": [0.0, 0.06], "net_spin_μB": 0, "structure": "One Ga lies on a 4-fold site of As, with 5 Ga at 2.41 to 2.58 Å. One Ga lies between the sites, with 6 Ga at 2.58 to 3.29 Å and 2 As at 3.04 Å. A 4-fold site of As is empty, 4.05 Å from the Ga and 1.72 Å from the Ga. Those two atoms are 2.58 Å apart.", "energy_eV": {"HSE06": 2152.205}, "of_which_Kumagai_Oba_correction_eV": 0.27, "nearest_atoms": ["Ga 1.54 -1.55 0.17", "Ga -0.22 0.23 -0.46", "Ga 0.09 -2.98 -1.11", "Ga 2.98 -0.09 -1.11", "Ga 0.46 -0.46 2.08", "Ga 2.88 -2.88 1.79", "Ga 0.23 2.83 -1.33", "Ga -2.84 -0.23 -1.33", "Ga -3.00 3.00 1.98", "As 1.59 1.30 -2.65", "As -1.30 -1.59 -2.65"], "next_state_found": {"method": "HSE06, with r²SCAN's change to the finer mesh in its energy", "higher_by_eV": {"HSE06": 0.15}, "net_spin_μB": 2, "structure": "One Ga lies between the sites, with 4 Ga at 2.55 to 2.93 Å. One Ga lies on a 4-fold site of As, with 5 Ga at 2.44 to 2.93 Å. A 4-fold site of As is empty, 1.09 Å from the Ga and 3.93 Å from the Ga. Those two atoms are 2.93 Å apart. Its largest moments, in μB, are 0.23 on Ga, 0.21 on Ga, 0.14 on Ga, 0.14 on Ga, 0.12 on Ga and 0.12 on Ga."}}, {"method": "HSE06, with r²SCAN's change to the finer mesh in its energy", "charge": 1, "stable_for_fermi_levels_eV": [0.06, 0.21], "net_spin_μB": 1, "structure": "One Ga lies on a 4-fold site of As, with 5 Ga at 2.38 to 2.91 Å. One Ga lies between the sites, with 4 Ga at 2.56 to 2.91 Å. A 4-fold site of As is empty, 3.95 Å from the Ga and 1.12 Å from the Ga. Those two atoms are 2.91 Å apart. Its largest moments, in μB, are 0.24 on Ga, 0.14 on Ga and 0.14 on Ga.", "energy_eV": {"HSE06": 2152.267}, "of_which_Kumagai_Oba_correction_eV": 0.052, "nearest_atoms": ["Ga 1.61 -1.61 -0.03", "Ga -0.44 0.44 -0.19", "Ga 0.21 -3.13 -1.22", "Ga 3.13 -0.21 -1.22", "Ga 0.62 -0.62 1.96", "Ga 0.34 2.63 -1.26", "Ga -2.63 -0.34 -1.26", "Ga 2.92 -2.92 1.75", "Ga -2.84 2.84 1.88", "As -1.18 -1.72 -2.70", "As 1.72 1.18 -2.70"], "next_state_found": {"method": "HSE06, with r²SCAN's change to the finer mesh in its energy", "higher_by_eV": {"HSE06": 0.08}, "net_spin_μB": 3, "structure": "One Ga lies on a 4-fold site of As, with 4 Ga at 2.56 to 2.66 Å. One Ga lies on a 4-fold site of As, with 4 Ga at 2.42 to 2.56 Å. Those two atoms are 3.62 Å apart. Its largest moments, in μB, are 0.54 on Ga, 0.24 on Ga, 0.21 on Ga, 0.20 on Ga, 0.20 on Ga and 0.12 on Ga."}}, {"method": "HSE06, with r²SCAN's change to the finer mesh in its energy", "charge": 0, "stable_for_fermi_levels_eV": [0.21, 0.35], "net_spin_μB": 2, "structure": "One Ga lies on a 4-fold site of As, with 4 Ga at 2.41 to 2.57 Å. One Ga lies on a 4-fold site of As, with 4 Ga at 2.41 to 2.57 Å. Those two atoms are 3.58 Å apart. Its largest moments, in μB, are 0.25 on Ga, 0.25 on Ga, 0.22 on Ga and 0.22 on Ga.", "energy_eV": {"HSE06": 2152.478}, "of_which_Kumagai_Oba_correction_eV": 0, "nearest_atoms": ["Ga -1.27 -1.27 0.00", "Ga 1.27 1.27 0.00", "Ga -0.01 -2.74 1.42", "Ga 2.74 0.01 1.43", "Ga -0.13 0.13 -1.76", "Ga 2.60 2.79 -1.56", "Ga -2.79 -2.60 -1.56", "Ga -2.94 0.12 1.37", "Ga -0.12 2.94 1.37"], "next_state_found": {"method": "HSE06, with r²SCAN's change to the finer mesh in its energy", "higher_by_eV": {"HSE06": 0.07}, "net_spin_μB": 0, "structure": "One Ga lies on a 4-fold site of As, with 4 Ga at 2.39 to 2.57 Å. One Ga lies on a 4-fold site of As, with 4 Ga at 2.39 to 2.57 Å. Those two atoms are 3.63 Å apart."}}, {"method": "HSE06, with r²SCAN's change to the finer mesh in its energy", "charge": -1, "stable_for_fermi_levels_eV": [0.35, 0.55], "net_spin_μB": 1, "structure": "One Ga lies on a 4-fold site of As, with 4 Ga at 2.38 to 2.53 Å. One Ga lies on a 4-fold site of As, with 4 Ga at 2.40 to 2.56 Å. Those two atoms are 3.59 Å apart. Its largest moments, in μB, are 0.23 on Ga and 0.19 on Ga.", "energy_eV": {"HSE06": 2152.827}, "of_which_Kumagai_Oba_correction_eV": 0.12, "nearest_atoms": ["Ga 0.04 -1.25 -1.29", "Ga -0.04 1.25 1.29", "Ga 1.29 0.08 -2.82", "Ga 1.31 -2.76 0.05", "Ga 1.36 -0.01 2.78", "Ga -1.77 0.00 -0.12", "Ga -1.62 -2.59 -2.64", "Ga -1.57 2.78 2.64", "Ga 1.33 2.91 -0.08"], "next_state_found": {"method": "HSE06", "higher_by_eV": {"HSE06": 0.6}, "net_spin_μB": 3, "structure": "One Ga lies on a 4-fold site of As, with 4 Ga at 2.43 to 2.52 Å. One Ga lies on a 4-fold site of As, with 4 Ga at 2.43 to 2.50 Å. Those two atoms are 3.88 Å apart. Its largest moments, in μB, are 0.42 on Ga, 0.39 on Ga, 0.21 on Ga, 0.19 on Ga, 0.17 on Ga and 0.13 on Ga."}}, {"method": "HSE06, with r²SCAN's change to the finer mesh in its energy", "charge": -2, "stable_for_fermi_levels_eV": [0.55, 1.35], "net_spin_μB": 0, "structure": "One Ga lies on a 4-fold site of As, with 4 Ga at 2.39 to 2.52 Å. One Ga lies on a 4-fold site of As, with 4 Ga at 2.39 to 2.52 Å. Those two atoms are 3.54 Å apart.", "energy_eV": {"HSE06": 2153.373}, "of_which_Kumagai_Oba_correction_eV": 0.397, "nearest_atoms": ["Ga 0.00 -1.25 -1.25", "Ga 0.00 1.25 1.25", "Ga 1.29 0.05 -2.78", "Ga 1.29 2.78 -0.05", "Ga 1.28 -2.79 0.05", "Ga 1.28 -0.05 2.79", "Ga -1.61 2.61 2.62", "Ga -1.61 -2.62 -2.61", "Ga -1.80 -0.01 0.01"], "next_state_found": {"method": "HSE06", "higher_by_eV": {"HSE06": 0.61}, "net_spin_μB": 2, "structure": "One Ga lies on a 4-fold site of As, with 4 Ga at 2.38 to 2.44 Å. One Ga lies on a 4-fold site of As, with 4 Ga at 2.39 to 2.53 Å. Those two atoms are 3.91 Å apart. Its largest moments, in μB, are 0.38 on Ga, 0.24 on Ga, 0.20 on Ga, 0.18 on Ga and 0.12 on Ga."}}, {"method": "HSE06, with r²SCAN's change to the finer mesh in its energy", "charge": -3, "stable_for_fermi_levels_eV": null, "net_spin_μB": 1, "structure": "One Ga lies on a 4-fold site of As, with 4 Ga at 2.38 to 2.45 Å. One Ga lies on a 4-fold site of As, with 4 Ga at 2.38 to 2.45 Å. Those two atoms are 3.85 Å apart. Its largest moments, in μB, are 0.23 on Ga, 0.16 on Ga and 0.16 on Ga.", "energy_eV": {"HSE06": 2154.824}, "of_which_Kumagai_Oba_correction_eV": 0.849}, {"method": "HSE06, with r²SCAN's change to the finer mesh in its energy", "charge": -4, "stable_for_fermi_levels_eV": null, "net_spin_μB": 0, "structure": "One Ga lies on a 4-fold site of As, with 4 Ga at 2.35 to 2.38 Å. One Ga lies on a 4-fold site of As, with 4 Ga at 2.35 to 2.38 Å. Those two atoms are 3.98 Å apart.", "energy_eV": {"HSE06": 2156.58}, "of_which_Kumagai_Oba_correction_eV": 1.469}], "search": {"charges_tried": [-6, -5, -4, -3, -2, -1, 0, 1, 2, 3, 4, 5, 6], "r2SCAN_relaxations_in_the_small_cell": 517, "r2SCAN_relaxations_in_the_main_cell": 59, "HSE06_relaxations": 26}, "host_crystal": {"lattice": "relaxed in r²SCAN", "primitive_cell_Å": ["2.8335 -2.8335 0.0000", "-2.8335 0.0000 -2.8333", "2.8335 2.8335 0.0000"], "atoms_Å": ["Ga 0.0000 0.0000 0.0000", "As 1.4167 -1.4167 -1.4167"], "static_permittivity_in_r2SCAN_xx_yy_zz": [13.6, 13.6, 13.6], "supercells": {"small": {"atoms": 64, "nearest_image_Å": 11.3}, "main": {"atoms": 216, "nearest_image_Å": 17.0, "matrix": [[3, 6, 3], [3, 0, 3], [3, 0, -3]], "k_point": [0.23, -0.23, -0.25]}, "large": {"atoms": 440, "nearest_image_Å": 23.7}}}, "notes_on_the_results": {"notes_with_values_in_HSE06_unless_they_name_another_method": ["Ga_As–Ga_As(+1) has another spin within 0.1 eV, so its spin is undecided.", "Ga_As–Ga_As(0) has another spin within 0.1 eV, so its spin is undecided.", "Ga_As(+1) has another spin within 0.1 eV, so its spin is undecided.", "Ga_As(0) has another spin within 0.1 eV, so its spin is undecided."]}, "run_times": ["search of many r²SCAN relaxations, four at a time, in the small cell, 15 runs (64 atoms): 786 to 2,534 s each on 16 vCPUs (AMD EPYC).", "r²SCAN relaxation, in the main cell: 72 s on 32 vCPUs (AMD EPYC).", "r²SCAN relaxation, in the main cell, 60 runs: 6 to 33 s each on one H100.", "HSE06 band edges, in the primitive cell (2 atoms): 15 s on 32 vCPUs (AMD EPYC).", "r²SCAN band edges, in the primitive cell, 2 runs (2 atoms): 6 to 25 s each on 32 vCPUs (AMD EPYC).", "HSE06 relaxation, in the main cell, 27 runs: 16 to 102 s each on one H100.", "r²SCAN single point, in the main cell on 2×2×2 k-points: 273 s on 32 vCPUs (AMD EPYC).", "r²SCAN single point, in the main cell on 2×2×2 k-points, 36 runs: 10 to 22 s each on one H100.", "r²SCAN single point, in the main cell, 16 runs: 5 to 8 s each on one H100.", "r²SCAN relaxation, in the large cell, 8 runs: 14 to 139 s each on one H100."]}